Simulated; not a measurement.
{"series": "Loss of OiPr from B(OiPr)2Z as a radical, in the gas", "what_changes": "the ligand Z, which stays", "about": "These values are gathered from the members' own records, and the series may have further members that aren't given here. A pair of members is compared in the methods that have both. The methods disagree on it if two put it in opposite orders, each by more than any stated margin, and it's otherwise too close to tell if one is within that margin. Signs are counted likewise. A percentage is null where the mean size is within the margin. Agreement between methods doesn't show that they're right.", "quantities": [{"quantity": "the reaction's enthalpy at 298 K, in kJ/mol", "methods_and_checks": ["Single points, in Gaussian bases, on PBE0-D3(BJ) structures, with shared vibrational and spin–orbit terms. CCSD(T) is in a triple-zeta basis, with MP2's correction to quadruple zeta. A member may never have been made. The check that follows covers only the members that are marked as within it. On 36 measured main-group bond enthalpies (nearly all to H, halogens or alkyls, and none of them to Ga or In), ωB97M-V is off by a mean of 10 kJ/mol (3.1%), and passes the marks that were set beforehand."], "members": [{"member": "BCl(OiPr)2 (Z = Cl)", "ωB97M-V": 571.0, "PBE0-D3(BJ)": 542.0, "r²SCAN-D4": 530.4, "ωB97M(2)": 570.1, "CCSD(T)": 570.1}, {"member": "B(NMe2)(OiPr)2 (Z = NMe2, dimethylamido)", "ωB97M-V": 542.1, "PBE0-D3(BJ)": 511.0, "r²SCAN-D4": 499.6, "ωB97M(2)": 538.5, "CCSD(T)": 540.3}, {"member": "B(OiPr)3 (Z = OiPr, isopropoxo)", "ωB97M-V": 574.2, "PBE0-D3(BJ)": 542.4, "r²SCAN-D4": 533.0, "ωB97M(2)": 571.7, "CCSD(T)": 574.2}], "agreement": {"margin": 4.0, "all methods": {"on_each_member's_sign": {"agree": 3, "disagree": 0}, "on_each_pair's_order": {"agree": 2, "disagree": 0, "too_close_to_tell": 1}}, "PBE0-D3(BJ) against ωB97M-V": {"on_each_member's_sign": {"agree": 3, "disagree": 0}, "on_each_pair's_order": {"agree": 2, "disagree": 0, "too_close_to_tell": 1}, "mean_difference": -30.6, "mean_absolute_difference_as_percent_of_the_mean_size": 5.4, "mean_absolute_difference_in_changes_between_members_as_percent_of_their_mean_size": 8.7}, "r²SCAN-D4 against ωB97M-V": {"on_each_member's_sign": {"agree": 3, "disagree": 0}, "on_each_pair's_order": {"agree": 2, "disagree": 0, "too_close_to_tell": 1}, "mean_difference": -41.4, "mean_absolute_difference_as_percent_of_the_mean_size": 7.4, "mean_absolute_difference_in_changes_between_members_as_percent_of_their_mean_size": 5.9}, "ωB97M(2) against ωB97M-V": {"on_each_member's_sign": {"agree": 3, "disagree": 0}, "on_each_pair's_order": {"agree": 2, "disagree": 0, "too_close_to_tell": 1}, "mean_difference": -2.33, "mean_absolute_difference_as_percent_of_the_mean_size": 0.4, "mean_absolute_difference_in_changes_between_members_as_percent_of_their_mean_size": 8.4}, "CCSD(T) against ωB97M-V": {"on_each_member's_sign": {"agree": 3, "disagree": 0}, "on_each_pair's_order": {"agree": 2, "disagree": 0, "too_close_to_tell": 1}, "mean_difference": -0.9, "mean_absolute_difference_as_percent_of_the_mean_size": 0.2, "mean_absolute_difference_in_changes_between_members_as_percent_of_their_mean_size": 5.6}}}, {"quantity": "the length of the bond that breaks, in Å", "methods_and_checks": ["Relaxed in PBE0-D3(BJ), in the DFT code. On 33 measured gas-phase bond lengths, PBE0-D3(BJ) is off by a mean of 0.009 Å (0.5%), and passes the marks that were set beforehand."], "members": [{"member": "BCl(OiPr)2 (Z = Cl)", "PBE0-D3(BJ)": 1.349}, {"member": "B(NMe2)(OiPr)2 (Z = NMe2, dimethylamido)", "PBE0-D3(BJ)": 1.38}, {"member": "B(OiPr)3 (Z = OiPr, isopropoxo)", "PBE0-D3(BJ)": 1.364}]}]}